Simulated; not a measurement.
{"formula": "TaV3Te8", "space_group": "P-6m2", "property": "band gap", "method": {"name": "HSE06, without phonons or spin–orbit coupling", "program": "dft", "known_error": "In our tests HSE06 left no gap in two magnets that are measured to have one of about 1 eV or more."}, "notes": ["The calculation keeps the crystal's symmetry, so it could miss a gap that needs orbitals or charges to order, or atoms to pair.", "Spin–orbit coupling, which is left out, can open a gap in a partly filled 4d or 5d shell.", "The remaining notes are on the crystal's structure and ground state.", "r²SCAN+rVV10 can give a metal moments that are too large, or that the real one lacks, and can choose the wrong order."], "caution": "The crystal's structure or ground state is in some doubt; see the notes after the results.", "structure": {"cell": {"a": 3.65, "c": 27.404}, "sites": [["Ta", "1a", 0, 0, 0], ["V", "1d", "1/3", "2/3", 0.5], ["V", "2g", 0, 0, 0.2522], ["Te", "2g", 0, 0, 0.4374], ["Te", "2h", "1/3", "2/3", 0.0667], ["Te", "2i", "2/3", "1/3", 0.1899], ["Te", "2i", "2/3", "1/3", 0.3149]], "relaxed_in": "r²SCAN+rVV10", "starting_structure": "a calculated one, made by putting other elements into a structure from the Materials Project or the Crystallography Open Database and relaxing it with the learned potential PET-OMat"}, "values": {"band_gap_eV": 0.0}, "ground_state": {"method": "r²SCAN+rVV10", "program": "dft", "energy_above_hull_meV_per_atom": 111, "band_gap_eV": 0.0, "band_gap_with_spin_orbit_eV": 0.0, "magnetic_order": "ferrimagnetic", "kind_of_order_is_decided_in_this_method": false}, "notes_on_the_results": {"notes": ["Neither spin has a gap at the Fermi level in HSE06.", "The remaining notes are on the crystal's structure and ground state.", "Another structure of this formula, one from Alexandria in space group C2, lies 37 meV per atom below the crystal.", "The magnetic order is undecided, since the lowest states are too close to rank with confidence.", "Spin–orbit coupling takes the ground state's density of states at the Fermi level from 0.30 to 0.42 per eV per atom."]}, "run_times": {"this_property": ["HSE06 single point with band energies (12 atoms, 64 k-points, bands at 6 k-points, spin-polarised): 15 min on 16 vCPUs (AMD EPYC).", "HSE06 single point with band energies (12 atoms, 64 k-points, bands at 6 k-points, spin-polarised): 8.6 min on 32 vCPUs (AMD EPYC).", "PBEsol+U single point, 5 runs (12 atoms, 16 k-points, spin-polarised): 42 s to 5.8 min each on 4 vCPUs, summing to 11 min.", "PBEsol+U search for the lowest filling of the orbitals (12 atoms, 16 k-points, spin-polarised, light settings): 2.5 min on 4 vCPUs (AMD EPYC 9R45).", "PBEsol+U single point, 3 runs (12 atoms, 16 k-points, spin-polarised): 21 to 45 s each on 4 vCPUs, summing to 1.8 min.", "Together these used 9.6 vCPU-hours."]}}